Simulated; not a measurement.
{"formula": "Cu2MnAlSe4", "space_group": "I-4", "property": "surface energy and work function", "of": {"face": "(1 0 1)", "terminations": ["Se, with Mn at 0.64 Å, Se at 1.29 Å and Al at 1.89 Å beneath it as cut", "Cu, with Se at 0.68 Å beneath it as cut"]}, "method": {"name": "r²SCAN on a slab", "program": "dft", "known_error": "In our r²SCAN tests on four faces of Fe and Ni, work functions were 0.25 to 1.0 eV too low, and Fe's mean surface energy matched measurement; other magnets' are untested."}, "notes": ["The slab was started in the crystal's magnetic order, and no other was tried at the face.", "The surface stress is rough: in our test on one face of a metal, it went from 0.8 to 1.9 N/m with the mesh and the thickness.", "The moments are sizes, for each element's outermost atoms, however deep those lie. Each is within a sphere whose radius is about 0.4 of its atom's shortest bond, so a change in that bond at the face changes the value by that alone.", "The cut breaks 8.5 Cu–Se (2.41 Å) and 2.8 Mn–Se (2.49 Å) bonds per nm², for the two new faces together.", "The slab's two sides differ, so its energy and stress are their means, and any pair of numbers is in the order of the terminations.", "The slab is bare and stoichiometric. A learned potential (PET-OMat) chose its cut and starting positions, from which r²SCAN relaxed it, with its middle held. A reconstruction may have been missed, and no other thickness was tried.", "The remaining notes are on the crystal's structure and ground state.", "Without a U, r²SCAN can turn an insulating sulfide or selenide with moments into a metal, as r²SCAN did GaV₄S₈ in our tests, though most such metals had no gap in HSE06 either.", "r²SCAN can give a metal moments that are too large, or that the real one lacks, and can choose the wrong order."], "caution": "Some of these results are doubtful; see the notes after them.", "values": {"mean_surface_energy_J_per_m2": 0.52, "work_function_eV": [5.8, 5.52], "mean_tensile_surface_stress_averaged_over_directions_N_per_m": 0.1, "outer_atoms_move_out_from_slab_middle_A": [{"Se": -0.01}, {"Cu": -1.12}], "moment_within_spheres_of_topmost_atoms_μB": [{"Mn": 4.04}, {"Mn": 4.14}], "their_moment_within_spheres_in_the_crystal_μB": [{"Mn": 4.12}, {"Mn": 4.12}]}, "structure": {"cell": {"a": 5.587, "c": 11.284}, "sites": [["Cu", "2a", 0, 0, 0], ["Cu", "2c", 0, 0.5, 0.25], ["Mn", "2b", 0, 0, 0.5], ["Al", "2d", 0, 0.5, 0.75], ["Se", "8g", 0.2437, 0.2426, 0.1282]], "relaxed_in": "r²SCAN", "starting_structure": "a calculated one, made by putting other elements into a structure from the Materials Project or the Crystallography Open Database and relaxing it with the learned potential PET-OMat", "slab": {"atoms": 24, "thickness_A": 15.0, "surface_cell": {"a": 5.59, "b": 6.89, "gamma": 113.9}}}, "ground_state": {"method": "r²SCAN", "program": "dft", "energy_above_hull_meV_per_atom": 8, "magnetic_order": "ferromagnetic"}, "notes_on_the_results": {"notes": ["Relaxing forms new Cu–Cu bonds of 2.67 Å.", "It moves Cu atoms by up to 1.3 Å, so the values are of a face that has rearranged, and may no longer end as it was cut.", "Another cut of this face gives 0.55 J/m², as the mean of its two sides.", "The remaining notes are on the crystal's structure and ground state.", "The Mn ions lie on a symmetry axis and, by a rough count from the net moment, may have their d level partly filled. Uniform strains that split it led to no clearly lower state, but no run started from a Jahn–Teller distortion that alternates from ion to ion. So r²SCAN could have missed a gap that needs such a distortion, or an order of the orbitals or charges."]}, "run_times": {"this_property": ["The learned potential PET-OMat, first guess at the structure, which DFT may not use (8 atoms): 13 s on 4 vCPUs (AMD EPYC).", "The learned potential PET-OMat, screening and relaxations of candidate slabs, 3 runs (at most 96 atoms): from 49 s (1 face) to 4.3 min (14 faces) on 16 vCPUs, summing to 6.0 min.", "r²SCAN relaxation in a fixed cell, 4 runs (spin-polarised, cell with vacuum): from 2.7 min (24 atoms, 36 k-points, 6 steps) to 5.4 min (48 atoms, 24 k-points, 6 steps) on 16 vCPUs (AMD EPYC), summing to 16 min.", "r²SCAN single point, 8 runs (spin-polarised): from 50 s (8 atoms, 1,088 k-points) to 5.8 min (48 atoms, 48 k-points, cell with vacuum) on 16 vCPUs (AMD EPYC), summing to 21 min.", "Together these used 12 vCPU-hours.", "These runs were for 4 cuts of its faces together."]}}